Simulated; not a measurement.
{"material": "amorphous Si₄₄Sr₄₄Al₁₂ oxide", "family": "silicate, aluminate and oxynitride glasses", "design": {"Al": 12, "Mg": 0, "Sr": 44, "La": 0, "Y": 0, "Sc": 0, "Ta": 0, "Ti": 0, "nitrogen": 0}, "nominal_atomic_percent": {"Si": 17.6, "Sr": 17.6, "Al": 4.8, "O": 60.0}, "method": "A learned potential (a NEP fitted to r²SCAN) cooled 16 melts of about 400 atoms from 3640 K at 7 K/ps in LAMMPS. Anions were kept from pairing in the melts, and any percentage of N in the name is of the anions. The densities and neighbours are the potential's, at 300 K, over the 16 that stayed amorphous. The mean coordination counts the anions around a cation, which lie within 2.4 Å of Al, 2.1 Å of Si and 3.3 Å of Sr. The neighbours are counted in the same way. The rest are means over small cells, which the potential quenched faster. r²SCAN in the DFT code relaxed the atoms without spin, in a cell whose volume the potential had set, and HSE06 was run on the result. A gap lies between a cell's highest filled and lowest empty levels at Γ, so tail and defect states count. The formation energy is from the elements' crystals and O₂ and N₂ molecules, with no correction. The quench is many orders of magnitude faster than any real melt's, and the glass has no hydrogen or pores, so a deposited film may be denser or lighter. This composition may crystallise or unmix when it is really melted.", "check_against_measurements": {"summary": "This method's density was compared with 56 measurements on bulk silicate, aluminate and oxynitride glasses, of which 23 were new after the potential's last refit. It was 4% low on average and 11% low at worst, in the only glass with Ta, and a change between two glasses was off by 3.7% (root mean square). Only one glass had Ti, and every one with nitrogen also had Mg, Sr, Sc, Y or La. The number density is the same quantity over the known mean mass, so it has the same errors. No deposited film was compared, and nor was any gap, formation energy or coordination number.", "properties": {"density": {"bar": "met", "least_change_taken_as_resolved": "8%"}, "number density": {"bar": "met", "least_change_taken_as_resolved": "8%"}}}, "density_g_per_cm3": {"mean": 3.431, "standard_error": 0.007}, "atoms_per_nm3": {"mean": 66.117, "standard_error": 0.118}, "mean_coordination": {"mean": 5.284, "standard_error": 0.016}, "formation_energy_ev_per_atom": {"mean": -3.159, "standard_error": 0.005}, "r2scan_gap_ev": {"mean": 4.191, "standard_error": 0.032}, "hse06_gap_ev": {"mean": 5.237, "standard_error": 0.035}, "each_glass_density_g_per_cm3": [3.418, 3.426, 3.412, 3.416, 3.463, 3.44, 3.412, 3.426, 3.433, 3.417, 3.398, 3.427, 3.483, 3.42, 3.502, 3.411], "neighbours": {"Al": {"O": {"number": 4.062, "distance_angstrom": 1.768}}, "Si": {"O": {"number": 4.001, "distance_angstrom": 1.638}}, "Sr": {"O": {"number": 6.901, "distance_angstrom": 2.672}}}, "small_cells": {"asked": 6, "relaxed": 6, "with_hse06": 6, "whose_relaxation_ended_early": 0, "with_crystalline_order": 0}, "run_times": ["a learned potential's quench at 7 K/ps in LAMMPS, 4 melts to a run, 4 runs (400 atoms): 3,091 to 3,201 s each on 4 vCPUs (AMD EPYC).", "a learned potential's quench of 6 small cells in LAMMPS (80 atoms): 279 s on 4 vCPUs (AMD EPYC).", "r²SCAN relaxation, 6 runs (80 atoms): 18 to 82 s each on 16 vCPUs (AMD EPYC).", "r²SCAN single point, 6 runs (80 atoms): 7 to 15 s each on 16 vCPUs (AMD EPYC, Intel Xeon).", "HSE06 single point, 6 runs (80 atoms): 14 to 30 s each on 16 vCPUs (AMD EPYC, Intel Xeon)."]}